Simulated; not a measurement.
{"step": "Ta(CH3NCH2)(N(CH3)2)4* → Ta(N(CH3)2)4* + CH3NCH2*", "face": "Al₃Ta(110)", "about": "Part of a network of reactions for the thermal atomic layer deposition of Al3Ta on itself. The slab was cut from the crystal at rev-vdW-DF2's lattice (a = 3.846, c = 8.550 Å), and is 8.1 Å thick, with its lowest 57% of atoms held and Al outermost. In rev-vdW-DF2 it had the lowest surface energy of 23 endings of 9 low-index faces that aren't polar, each in its smallest cell, at chemical potentials midway between those of the film's equilibria with its two neighbouring solids. In rev-vdW-DF2's tests of this slab with Cl, CO and an adatom, a finer k-mesh than the energies' moved an energy of adsorption by up to 0.01 eV (0.7%), a wider cell (where the site was the same) by 0.01 eV (0.6%), and more held layers by 0.04 eV (2.3%), where the percentages are of those energies' mean size.", "method": "Plane-wave PAW DFT in our DFT code. rev-vdW-DF2 made the structures and vibrations, from starts that learned potentials proposed, and r²SCAN+rVV10, optB88-vdW and RPBE are single points on those structures. optB88-vdW is close kin to rev-vdW-DF2, so their agreement shows little, and RPBE has no dispersion, so it binds large fragments too weakly. A star marks what is adsorbed. Each fragment is alone in its cell on a clean face, where a film that grows is crowded and rough. Energies are electronic, with no zero-point energy unless they say so. The slab is Al88Ta24, with its lowest 64 atoms held, in a cell of 1.86 nm² by 30 Å, with a dipole correction. Its k-mesh is 2×2 shifted for structures and 3×3 shifted for energies, which are extrapolated from a Gaussian smearing of 0.2 eV. Each energy had a search for lower electronic states. rev-vdW-DF2's also tested for a magnet, and the other methods have spin only where it found one. Wavenumbers are with the slab held still, so by the reduced mass the stretch of a bond to one of its atoms is too low, by up to about half where that atom is much the lighter. Reactants and products are each at their lowest found, and apart, from runs that aren't among those timed here. Atoms count as bonded within 1.22 times the sum of their covalent radii plus 0.1 Å, and hollows of different stacking aren't told apart.", "search": "The learned potential PET-MAD began 18 scans and 40 guesses with the bonds half made, and refined the lowest, which it also tried at 24 other places. Another learned potential climbed from 32 copies of the lowest tops. DFT tried 5 of the lowest paths, and a lower one may exist. Moves between sites and conformers are taken to be faster than the step. One calculator jumped between all these structures, which is the likely cause of any warning on its trajectory's energy.", "known_errors": ["Against 15 barriers of small molecules on Ru, Rh, Ir and NiAl, derived from measurements (three are those of functionals that match molecular beams, one of them RPBE), the mean absolute error was 0.41 eV (46% of the mean size) in rev-vdW-DF2, 0.50 (55%) in r²SCAN+rVV10, 0.35 (39%) in optB88-vdW and 0.16 (18%) in RPBE. On average rev-vdW-DF2 put the 7 from the gas 0.56 eV (77%) too low, the 5 splittings on the surface 0.29 eV (31%) too low and the 3 recombinations 0.28 eV (22%) too high. In rev-vdW-DF2, 29 differences between them of over 0.2 eV (0.87 on average) were 58% off, and 86% had the right sign. So rev-vdW-DF2 missed our pass mark (0.2 eV and 25%, with differences under 50% off and 85% right in sign). RPBE met it. Trends between faces are barely tested. No measured case had a halogen, a precursor or a large ligand, or was on Mo or a silicide.", "In all 26 whole reactions that were checked against tabulated enthalpies (of metal halides, carbonyls and RuO₄), all four methods put the way from the gaseous precursor to the film too far uphill, by a mean 1.6 to 1.9 eV a molecule (47% to 57% of the mean size). Their spread doesn't show this error, and how it's shared among the steps is unknown.", "A random 162 steps were searched again on PET-MAD alone, about three times as hard and from another seed. In rev-vdW-DF2 its top was over 0.1 eV lower (about 14% of a typical barrier) in 24, and that much higher in 11. Only 10 of the lower ones were converged saddles that lead to the products, and those were at most 0.5 eV lower.", "As a test of the program alone, VASP made r²SCAN+rVV10 single points on the same structures for 1099 steps of smaller fragments without spin. Its barriers differed from our DFT code's by a mean 0.004 eV (0.6% of their mean size), and by at most 0.03."], "outcome": "The top is a saddle that was converged on DFT's forces, with a negative curvature along its mode. DFT relaxations from its two sides gave the structures before and after it. Those could stop at 0.05 eV/Å, so either may be a shelf and no true minimum.", "top_above_the_reactants_eV": {"rev-vdW-DF2": 1.01, "r²SCAN+rVV10": 1.06, "optB88-vdW": 1.01, "RPBE": 0.48, "range": "0.58 eV, 65% of their mean size (0.05 eV without RPBE)"}, "reaction_energy_eV": {"rev-vdW-DF2": -0.94, "r²SCAN+rVV10": -0.99, "optB88-vdW": -0.8, "RPBE": -0.16, "range": "0.83 eV, 115% of their mean size (0.19 eV without RPBE)", "signs": "agree"}, "rates": {"about": "By transition-state theory, at kT/h over the highest in free energy of the top and the two sides, with no tunnelling, diffusion or count of equivalent paths. Where two fragments meet, a constant is per site, and is to be multiplied by both coverages. The adsorbate's atoms vibrate harmonically on a rigid slab, with imaginary modes and those under 50 cm⁻¹ raised to that, which understates the entropy of what is loosely bound.", "°C": [200, 300, 400], "forward": {"rev-vdW-DF2_zero_point_change_to_the_top_eV": -0.05, "rev-vdW-DF2_prefactor_over_the_top_at_300_°C_per_s": "7.4e+13", "log10_rate_constant_per_s": {"rev-vdW-DF2": [3.6, 5.4, 6.8], "r²SCAN+rVV10": [3.0, 5.0, 6.4], "optB88-vdW": [3.6, 5.5, 6.8], "RPBE": [9.3, 10.2, 10.8], "range": [6.3, 5.2, 4.4], "range_without_RPBE": [0.6, 0.5, 0.4]}}, "backward": {"rev-vdW-DF2_zero_point_change_to_the_top_eV": -0.12, "rev-vdW-DF2_prefactor_over_the_top_at_300_°C_per_s": "5.9e+15", "log10_rate_constant_per_s": {"rev-vdW-DF2": [-4.0, -0.4, 2.1], "r²SCAN+rVV10": [-5.0, -1.3, 1.4], "optB88-vdW": [-2.4, 0.9, 3.2], "RPBE": [10.1, 11.2, 12.0], "range": [15.1, 12.5, 10.6], "range_without_RPBE": [2.6, 2.2, 1.8]}}}, "in_rev-vdW-DF2": {"apart": {"Ta(CH3NCH2)(N(CH3)2)4*": "N to 1 Al (×2)", "Ta(N(CH3)2)4*": "Ta to 4 Al and 1 Ta; N to 1 Al (×2)", "CH3NCH2*": "C to 1 Ta; N to 2 Al"}, "along_the_path": {"before": {"eV_against_the_top_on_the_structures_mesh": -0.32, "parting_Ta1–C2_Å": 2.27, "bonded": "N to 1 Al"}, "top": {"eV_against_the_top_on_the_structures_mesh": 0.0, "parting_Ta1–C2_Å": 2.59, "bonded": "C to 1 Al; N to 1 Al"}, "after": {"eV_against_the_top_on_the_structures_mesh": -0.16, "parting_Ta1–C2_Å": 3.22, "bonded": "C to 1 Al; N to 1 Al"}}, "at_the_top": {"bonds_to_the_slab_Å": {"C2–Al(s)": [2.11], "N5–Al(s)": [1.87]}, "own_bonds_Å": {"Ta1–C2": 2.59, "C2–N5": 1.44, "N5–C6": 1.44, "Ta1–N14": 2.03, "C10–N14": 1.46, "N14–C15": 1.46, "Ta1–N23": 2.0, "C19–N23": 1.45, "N23–C24": 1.46, "Ta1–N32": 2.03, "C28–N32": 1.46, "N32–C33": 1.46, "Ta1–N41": 1.97, "C37–N41": 1.46, "N41–C42": 1.47}, "bader_charge_e": -0.86, "bader_charges_e": {"Ta1": 2.39, "C2": -0.34, "N5": -1.34, "C6": 0.36, "C10": 0.32, "N14": -1.14, "C15": 0.31, "C19": 0.35, "N23": -1.13, "C24": 0.34, "C28": 0.34, "N32": -1.13, "C33": 0.3, "C37": 0.32, "N41": -1.14, "C42": 0.31}, "work_function_eV": {"clean": 4.01, "with_it": 2.99}, "largest_move_of_a_slab_atom_Å": 0.21, "wavenumbers_cm-1": "82i 18 29 33 48 58 71 72 89 98 106 111 121 129 140 143 157 165 191 204 208 216 221 223 225 233 239 246 249 252 265 270 282 300 308 319 322 333 348 356 368 375 515 526 531 536 549 598 811 926 937 939 950 957 1025 1027 1029 1037 1038 1053 1058 1059 1066 1082 1109 1111 1114 1116 1117 1120 1122 1139 1162 1165 1219 1231 1234 1237 1360 1377 1383 1385 1386 1388 1402 1406 1407 1410 1414 1417 1422 1423 1427 1430 1432 1433 1435 1439 1440 1443 1445 1446 1451 1455 1457 1460 2744 2825 2837 2845 2855 2867 2873 2875 2877 2878 2882 2891 2898 2902 2908 2911 2917 2923 2927 2962 2987 2996 2998 3008 3018 3025 3026 3027 3034", "structure_Å": "Ta1 0.00 0.00 4.46; C2 -0.56 0.87 2.08; H3 0.47 1.17 2.34; H4 -0.89 -0.16 2.36; N5 -1.55 1.90 1.95; C6 -1.58 2.89 2.99; H7 -1.76 2.42 3.99; H8 -0.62 3.46 3.08; H9 -2.38 3.62 2.81; C10 -2.13 -2.00 5.13; H11 -2.45 -2.82 4.45; H12 -1.24 -2.34 5.68; H13 -2.96 -1.85 5.85; N14 -1.86 -0.80 4.35; C15 -3.08 -0.34 3.69; H16 -2.91 0.56 3.09; H17 -3.47 -1.13 3.01; H18 -3.88 -0.14 4.44; C19 -1.33 0.20 7.27; H20 -1.50 -0.64 7.97; H21 -2.22 0.32 6.64; H22 -1.21 1.12 7.88; N23 -0.15 -0.03 6.45; C24 1.04 -0.19 7.28; H25 0.93 -1.06 7.96; H26 1.21 0.70 7.91; H27 1.93 -0.35 6.67; C28 1.03 2.72 5.55; H29 0.64 3.62 5.04; H30 0.33 2.44 6.34; H31 2.00 3.01 6.00; N32 1.22 1.62 4.61; C33 2.18 2.01 3.59; H34 3.14 2.31 4.06; H35 1.83 2.88 2.99; H36 2.40 1.20 2.88; C37 2.69 -1.41 4.09; H38 3.02 -0.44 4.49; H39 2.99 -2.20 4.81; H40 3.21 -1.60 3.14; N41 1.24 -1.42 3.89; C42 0.79 -2.73 3.39; H43 1.32 -2.97 2.45; H44 1.01 -3.53 4.12; H45 -0.28 -2.72 3.17; Al(s) -0.04 0.35 0.10; Al(s) -2.22 2.10 0.21"}}, "notes": ["Whatever has over nine atoms other than H is in a wider cell than the rest. Each energy is taken against its own cell's clean slab."], "run_times": ["a search for a fragment's poses with the learned potential PET-MAD (157 atoms): 2,111 s on 16 vCPUs (AMD EPYC).", "a search for a step's saddles with the learned potential PET-MAD (157 atoms): 2,936 s on 16 vCPUs (Intel Xeon).", "rev-vdW-DF2 search for a saddle and its ends in our DFT code, with the learned potential PET-MAD choosing the steps, 3 runs (157 atoms): 1,040 to 17,666 s each on 16 vCPUs (AMD EPYC, Intel Xeon).", "rev-vdW-DF2 relaxation of a slab in our DFT code (112 atoms): 74 s on 16 vCPUs (AMD EPYC).", "rev-vdW-DF2 single point on a slab in our DFT code, with a search for lower electronic states, 2 runs (112 atoms): 42 to 542 s each on 16 vCPUs (AMD EPYC, Intel Xeon).", "r²SCAN+rVV10 single point on a slab in our DFT code, with a search for lower electronic states, 2 runs (112 to 157 atoms): 738 to 886 s each on 16 vCPUs (Intel Xeon).", "optB88-vdW single point on a slab in our DFT code, with a search for lower electronic states, 2 runs (112 to 157 atoms): 172 to 254 s each on 16 vCPUs (AMD EPYC, Intel Xeon).", "RPBE single point on a slab in our DFT code, with a search for lower electronic states, 2 runs (112 to 157 atoms): 93 to 119 s each on 16 vCPUs (AMD EPYC, Intel Xeon).", "searches for saddles and their ends with a learned potential, and not DFT (157 atoms): 32 s on one shared H100.", "rev-vdW-DF2 relaxation of a held top in our DFT code, with the learned potential PET-MAD choosing the steps, 2 runs (157 atoms): 122 to 485 s each on 16 vCPUs (AMD EPYC).", "a run of our DFT code that needed more memory (157 atoms): 421 s on 16 vCPUs (Intel Xeon).", "rev-vdW-DF2 single point on a slab in our DFT code, with a search for lower electronic states (157 atoms): 338 s on 32 vCPUs (Intel Xeon).", "rev-vdW-DF2 force constants of an adsorbate by finite differences in our DFT code, 8 runs (157 atoms): 1,122 to 3,400 s each on 16 vCPUs (AMD EPYC, Intel Xeon)."]}